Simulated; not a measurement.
{"material": "amorphous In₆₁Zn₃₉ oxide", "nominal_atomic_percent": {"In": 26.46, "O": 56.62, "Zn": 16.92}, "how_its_cells_were_made": "The learned potential PET-MAD-S 1.6 cooled 6 melts of about 98 atoms (starting temperature 3000 to 3400 K) at 67 to 220 K/ps, with its pressure corrected to DFT's, to 45% of their starting temperature, and then to 300 K in a few ps. VASP, in r²SCAN+rVV10 without spin, then relaxed each glass's atoms and volume at 0 K. Springs kept the hot anions from pairing. So fast a quench leaves more disorder than a real glass has, and the composition may really crystallise or unmix.", "cell": "Number 1 of 6. One cell's values scatter about the glass's.", "atoms_in_the_cell": {"In": 26, "O": 56, "Zn": 17}, "structure": {"method": "A learned potential's quench, last relaxed in r²SCAN+rVV10 by our DFT code.", "cubic_cell_side_angstrom": 10.888, "positions_angstrom": {"In": [[7.27, 9.99, 9.22], [5.51, 4.18, 6.49], [10.46, 5.0, 0.16], [9.43, 9.7, 6.61], [3.14, 7.18, 6.48], [4.39, 8.28, 2.93], [10.17, 3.34, 2.77], [1.14, 8.43, 0.57], [1.58, 9.44, 8.04], [2.49, 2.89, 0.66], [3.23, 4.91, 9.03], [10.52, 1.25, 9.26], [9.64, 7.74, 2.94], [0.69, 1.22, 5.61], [7.99, 2.26, 0.38], [0.07, 4.51, 8.07], [7.23, 1.0, 6.67], [1.5, 5.96, 2.65], [5.35, 0.21, 1.36], [1.27, 0.27, 2.48], [3.87, 10.87, 5.07], [7.96, 4.47, 8.61], [8.85, 10.2, 1.06], [10.3, 6.86, 6.03], [8.52, 4.12, 5.31], [7.1, 7.53, 6.39]], "O": [[0.42, 7.14, 4.03], [8.98, 3.9, 1.18], [6.22, 2.45, 1.68], [7.37, 9.84, 6.24], [2.72, 7.3, 1.5], [3.61, 6.85, 8.55], [2.1, 10.22, 0.92], [3.02, 7.56, 4.38], [10.87, 6.76, 1.29], [5.01, 6.18, 2.67], [5.93, 0.83, 4.96], [0.96, 0.54, 7.67], [7.11, 0.29, 0.11], [10.39, 4.6, 4.39], [3.2, 9.71, 9.24], [7.02, 5.57, 5.19], [1.7, 10.53, 4.43], [0.92, 4.1, 1.55], [8.93, 7.85, 7.54], [8.26, 2.68, 3.84], [3.82, 4.43, 0.17], [2.41, 4.55, 3.86], [5.91, 6.11, 10.82], [4.4, 10.38, 3.14], [1.21, 6.01, 6.75], [1.68, 1.91, 9.83], [6.13, 8.49, 8.28], [6.44, 5.67, 7.8], [2.69, 1.85, 2.43], [7.86, 10.56, 2.89], [6.73, 3.27, 9.89], [7.3, 3.07, 6.85], [10.82, 1.52, 3.5], [9.8, 1.06, 0.38], [9.36, 5.8, 9.54], [8.9, 7.99, 4.93], [1.28, 4.84, 9.68], [3.94, 5.38, 6.08], [9.33, 5.12, 6.92], [5.85, 0.49, 8.25], [4.08, 3.2, 8.13], [0.47, 8.79, 6.41], [7.95, 6.99, 2.17], [5.02, 3.49, 4.49], [5.95, 8.13, 4.57], [9.65, 3.14, 9.12], [8.91, 0.09, 8.36], [0.92, 3.12, 6.72], [0.33, 8.67, 9.57], [2.86, 1.69, 5.7], [5.47, 8.92, 1.18], [9.5, 0.74, 5.75], [10.57, 9.45, 2.04], [4.25, 1.41, 10.88], [8.28, 8.68, 10.58], [3.45, 9.36, 6.55]], "Zn": [[5.53, 6.85, 9.07], [8.96, 0.83, 3.9], [2.41, 2.15, 7.72], [1.29, 4.53, 5.4], [6.76, 6.53, 3.56], [5.25, 2.03, 9.31], [9.53, 7.7, 9.37], [4.66, 9.76, 8.03], [3.27, 2.74, 4.02], [6.74, 9.88, 4.33], [1.43, 8.68, 4.6], [5.75, 4.09, 0.55], [4.21, 6.32, 0.84], [6.89, 7.65, 0.72], [6.31, 2.36, 3.62], [4.21, 5.35, 4.16], [2.77, 0.3, 10.29]]}}, "density": {"method": "The volume that VASP's r²SCAN+rVV10 gave after the learned potential's quench.", "known_error": "It was 4% from the measured density (root mean square) in 45 oxide glasses and dense films.", "g_per_cm3": 6.42}, "thermal_conductivity": {"method": "Calculated by the harmonic theory of Allen and Feldman, in r²SCAN+rVV10 without spin, by our plane-wave PAW DFT code. That relaxed the cell's atoms again at its volume, to 0.003 eV/Å, and found its force constants by perturbation theory, at 500 eV and Γ. They were interpolated to 4×4×4 wavevectors, with the long-ranged forces of the Born charges. A mode's diffusivity sums its couplings to the others by the heat flux, and we gave that sum's delta function a Gaussian's standard deviation of 0.97 meV, which is four spacings of the lower half of the modes. The modes have Bose–Einstein statistics, and the structure is frozen at every temperature. Anharmonicity, the long free paths of sound waves, any electrons' heat and a film's interfaces are left out.", "known_error": "It usually reads low, and it failed its check on films. For about 55 bulk oxide glasses at room temperature, it gave a median 0.8 of the measured value, and 0.65 to 1.1 for eight in ten. About a quarter of those were measured as diffusivities, which we multiplied by our own heat capacities. For 19 oxide and nitride films the median was 0.8 too, but that range was 0.5 to 1.6, and it predicted the changes between one laboratory's films no better than assuming none. In–Zn and In–Ga–Zn oxides read 0.45 to 0.75, and no oxide of Hf or Zr could be checked. Other temperatures are nearly unchecked, and the cold values can be much lower still, as Si₃N₄'s was at 100 K.", "at_300_k_w_per_m_k": 0.746, "along_x_y_and_z_at_300_k_w_per_m_k": [0.748, 0.786, 0.704], "by_temperature_w_per_m_k": {"100 K": 0.441, "150 K": 0.565, "200 K": 0.65, "250 K": 0.707, "300 K": 0.746, "400 K": 0.793, "500 K": 0.818, "600 K": 0.832}}, "dielectric_response": {"method": "Perturbation theory in r²SCAN+rVV10 by our DFT code, on a shifted 2×2×2 mesh, with the ions' part from the harmonic modes at Γ. One soft mode can dominate that part in a cell.", "known_error": "These weren't themselves checked against measurements. In 356 oxide cells both constants were a median 2% above those of a method in VASP, whose static constant erred by about 25% against measured oxides. That one was 1.6 to 1.8 times too high for five of nine films with much La or Zr, and only 0.4 to 0.6 of the four highest measured constants, those of Nb₂O₅, SrTa₂O₆, LaLuO₃ and a bismuth borate.", "electronic_dielectric_constant": 4.64, "static_dielectric_constant": 15.8, "mean_born_charges_e": {"In": 3.2, "O": -2.13, "Zn": 2.11}}, "notes_on_the_results": {"remarks": ["1 of the 6 melts showed Bragg peaks at first, and ended amorphous only when cooled again, faster."]}, "run_times": ["r²SCAN+rVV10 relaxation, perturbation theory with a field and Allen–Feldman sums in our DFT code (99 atoms): 683 s on 16 vCPUs (AMD EPYC)."]}